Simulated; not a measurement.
{"material": "amorphous Al₄₅Y₃₇Si₁₈ oxynitride with 31% N", "family": "silicate glasses and oxynitrides", "design": {"base": "Al", "second": "Si", "second_percent": 18, "third": "Y", "third_percent": 37, "fourth": null, "fourth_percent": 0, "nitrogen": 31}, "nominal_atomic_percent": {"Al": 18.93, "N": 17.96, "O": 39.97, "Si": 7.57, "Y": 15.57}, "method": "One cell of this glass, which learned potentials quenched from the melt and DFT then relaxed. One cell's values scatter about the glass's. Springs kept the hot anions from pairing. So fast a quench leaves more disorder than a real glass has, and the composition may really crystallise or unmix. VASP then calculated the cells in r²SCAN+rVV10 at one k-point, without spin. A cell counts as relaxed if no force is over 0.15 eV/Å. A learned potential proposes how the ions follow a strain or a field, and directions in which it slides are pinned. That can leave one cell's modulus a fifth too high. The moduli are Voigt's averages, an upper bound. Neighbours are counted within 1.32 times the cation's usual distance to its three nearest anions, and their means are over the cations. The mean bond length averages each kind of bond's median. The formation energy is from the elements' crystals and molecules, whose runs had their own cutoff and k-meshes, with no correction. The electrons' responses are plain r²SCAN's. The spectrum is of independent electrons on a finer mesh, with the empty bands raised by HSE06's shift. Tauc's line is fitted where α is 30,000 to 200,000 per cm, and no gap is given where it ends well below the cells' lowest transitions. The index is at 633 nm, from ε∞ in a finite field, with that spectrum's dispersion.", "check_against_measurements": {"summary": "Against measurements on dense films and bulk glasses of oxides and oxynitrides, this method's mean error, and its root-mean-square error in a change, were: density 1% low and 5% (45 cases); Young's modulus 18% low and 21% (29 cases); index 1% high and 3% (34 cases); dielectric constant κ 3% low and 37% (76 cases); Tauc gap 13% low and 23% (31 cases, and 1 with no value). Over amorphous materials of all sorts, they were 1% high and 2% for 50 bond lengths, and 1% high and 13% for 53 coordination numbers. No formation energy or thermal conductivity was compared.", "properties": {"density": {"bar": "met", "least_change_taken_as_resolved": "12%"}, "Young's modulus": {"bar": "missed, with an error in a change of 21% (23% among films), against a bar of 11% and 64% for predicting no change", "least_change_taken_as_resolved": "26%"}, "refractive index": {"bar": "missed, with an error in a change of 4.1% among films, against a bar of 3.5% and 19% for predicting no change", "least_change_taken_as_resolved": "7%"}, "dielectric constant κ": {"bar": "missed, with an error in a change of 37% (45% among films), against a bar of 15% and 90% for predicting no change", "least_change_taken_as_resolved": "57%"}, "Tauc gap": {"bar": "missed, with an error in a change of 23%, against a bar of 9% and 39% for predicting no change", "least_change_taken_as_resolved": "26%"}, "mean bond length": {"bar": "missed, with an error in a change of 2.7% among films, against a bar of 2% and 22% for predicting no change", "least_change_taken_as_resolved": "4%"}, "mean coordination number": {"bar": "missed, with an error in a change of 13% (15% among films), against a bar of 10% and 69% for predicting no change", "least_change_taken_as_resolved": "17%"}}}, "atoms_in_the_cell": {"Al": 18, "N": 17, "O": 38, "Si": 7, "Y": 15}, "density_g_per_cm3": 3.89, "youngs_modulus_gpa": 132.526, "mean_coordination": 4.825, "mean_bond_length_angstrom": 2.032, "formation_energy_ev_per_atom": -2.774, "static_dielectric_constant": 11.577, "refractive_index": 1.922, "tauc_gap_ev": 4.361, "bulk_modulus_gpa": 111.385, "shear_modulus_gpa": 50.905, "electronic_dielectric_constant": 3.586, "hse06_gap_between_levels_at_gamma_ev": 3.951, "failures": [], "structure_from_the_learned_potential": {"cubic_cell_side_angstrom": 10.706, "positions_angstrom": {"Al": [[0.187, 4.974, 3.555], [0.561, 6.352, 0.697], [0.281, 7.087, 8.9], [9.406, 2.447, 7.131], [1.058, 1.871, 5.066], [4.13, 8.705, 5.1], [7.846, 1.084, 4.618], [9.724, 2.483, 3.11], [7.964, 8.141, 7.592], [7.24, 8.247, 4.386], [10.418, 10.207, 6.441], [5.724, 2.916, 9.84], [2.794, 10.172, 3.375], [5.83, 10.569, 3.509], [1.909, 2.373, 2.647], [4.857, 9.611, 7.924], [2.258, 6.015, 5.714], [4.113, 1.059, 5.779]], "N": [[1.392, 2.454, 0.952], [7.659, 7.64, 2.664], [1.829, 2.962, 8.979], [1.358, 6.801, 7.123], [0.002, 1.313, 6.46], [0.601, 3.186, 3.783], [3.729, 5.178, 6.193], [3.826, 8.355, 6.923], [1.386, 0.596, 3.693], [6.849, 4.406, 5.855], [7.897, 7.47, 5.874], [4.24, 10.463, 4.495], [7.751, 1.669, 6.481], [6.011, 9.836, 1.84], [9.274, 0.711, 3.31], [1.198, 6.32, 4.254], [9.059, 2.611, 8.912]], "O": [[1.74, 8.328, 9.063], [8.521, 2.976, 4.312], [7.136, 8.049, 0.124], [3.54, 2.914, 2.876], [6.074, 4.578, 2.689], [10.547, 5.334, 1.883], [4.083, 2.561, 10.586], [1.878, 7.213, 1.574], [5.158, 7.086, 1.305], [9.022, 5.267, 10.484], [9.43, 4.183, 6.564], [4.008, 5.573, 9.86], [9.434, 6.996, 8.051], [6.048, 3.226, 8.143], [4.174, 0.444, 7.433], [6.751, 6.662, 8.255], [9.257, 5.384, 4.291], [1.38, 9.645, 6.912], [2.824, 8.36, 3.85], [9.206, 9.601, 7.549], [0.15, 9.44, 2.157], [2.454, 0.556, 9.994], [5.494, 7.775, 4.63], [3.071, 10.121, 1.681], [2.617, 1.967, 5.864], [6.395, 1.323, 10.255], [10.551, 7.79, 10.623], [8.83, 10.646, 0.057], [3.498, 5.758, 3.106], [7.138, 10.037, 4.609], [5.258, 2.339, 5.694], [4.4, 9.265, 9.605], [6.557, 1.458, 3.345], [10.355, 9.396, 4.828], [6.427, 4.292, 10.664], [8.989, 3.026, 1.594], [0.943, 5.635, 9.81], [6.6, 9.359, 8.012]], "Si": [[10.608, 10.382, 3.471], [6.511, 2.847, 6.604], [2.416, 2.218, 10.375], [6.368, 8.149, 1.641], [2.18, 8.304, 7.467], [2.374, 6.904, 3.118], [8.434, 4.307, 5.251]], "Y": [[7.693, 1.21, 1.412], [7.93, 5.135, 1.7], [10.028, 7.124, 5.715], [8.978, 8.773, 1.062], [5.346, 7.293, 9.797], [4.702, 4.025, 4.299], [5.766, 6.391, 6.337], [2.663, 4.923, 8.404], [10.438, 3.497, 10.446], [8.009, 0.483, 8.767], [1.576, 9.369, 0.371], [4.469, 4.842, 1.27], [4.605, 0.136, 0.309], [8.038, 4.854, 8.704], [1.97, 1.082, 7.808]]}}, "structure_relaxed_by_dft": {"cubic_cell_side_angstrom": 10.69, "positions_angstrom": {"Al": [[0.19, 4.959, 3.535], [0.564, 6.347, 0.684], [0.285, 7.075, 8.876], [9.393, 2.448, 7.129], [1.049, 1.867, 5.066], [4.13, 8.69, 5.097], [7.837, 1.092, 4.61], [9.715, 2.471, 3.096], [7.95, 8.122, 7.586], [7.237, 8.238, 4.375], [10.399, 10.181, 6.433], [5.706, 2.922, 9.819], [2.786, 10.147, 3.383], [5.816, 10.56, 3.509], [1.913, 2.341, 2.654], [4.843, 9.599, 7.922], [2.258, 5.995, 5.704], [4.101, 1.057, 5.79]], "N": [[1.398, 2.483, 0.967], [7.656, 7.631, 2.654], [1.816, 2.957, 8.962], [1.358, 6.789, 7.109], [10.679, 1.304, 6.454], [0.603, 3.176, 3.784], [3.739, 5.166, 6.182], [3.827, 8.342, 6.917], [1.377, 0.593, 3.69], [6.85, 4.394, 5.842], [7.887, 7.454, 5.862], [4.231, 10.449, 4.502], [7.74, 1.674, 6.481], [6.016, 9.835, 1.838], [9.253, 0.702, 3.299], [1.192, 6.307, 4.244], [9.046, 2.618, 8.908]], "O": [[1.742, 8.317, 9.047], [8.514, 2.95, 4.303], [7.122, 8.053, 0.115], [3.553, 2.855, 2.881], [6.072, 4.571, 2.693], [10.55, 5.316, 1.864], [4.074, 2.571, 10.567], [1.88, 7.206, 1.565], [5.153, 7.079, 1.305], [9.004, 5.281, 10.473], [9.433, 4.177, 6.538], [4.005, 5.551, 9.853], [9.416, 6.977, 8.043], [6.034, 3.243, 8.129], [4.166, 0.45, 7.447], [6.738, 6.66, 8.234], [9.232, 5.365, 4.249], [1.373, 9.626, 6.899], [2.821, 8.336, 3.851], [9.192, 9.582, 7.551], [0.156, 9.42, 2.154], [2.438, 0.559, 9.995], [5.492, 7.772, 4.607], [3.069, 10.107, 1.692], [2.603, 1.955, 5.863], [6.373, 1.327, 10.226], [10.538, 7.783, 10.594], [8.808, 10.647, 0.053], [3.482, 5.728, 3.082], [7.134, 10.027, 4.598], [5.243, 2.333, 5.702], [4.389, 9.248, 9.602], [6.537, 1.466, 3.344], [10.33, 9.375, 4.821], [6.42, 4.288, 10.651], [8.976, 3.032, 1.598], [0.943, 5.627, 9.787], [6.587, 9.348, 7.989]], "Si": [[10.589, 10.363, 3.468], [6.502, 2.848, 6.595], [2.406, 2.226, 10.365], [6.362, 8.148, 1.642], [2.18, 8.285, 7.45], [2.367, 6.886, 3.108], [8.425, 4.292, 5.227]], "Y": [[7.667, 1.234, 1.4], [7.915, 5.154, 1.704], [10.007, 7.103, 5.698], [8.971, 8.771, 1.05], [5.335, 7.273, 9.784], [4.693, 3.997, 4.288], [5.764, 6.371, 6.311], [2.664, 4.907, 8.392], [10.425, 3.509, 10.444], [7.985, 0.485, 8.751], [1.588, 9.347, 0.367], [4.464, 4.829, 1.266], [4.589, 0.14, 0.31], [8.027, 4.86, 8.693], [1.949, 1.078, 7.808]]}}, "run_times": ["melt and quench on the learned potential PET-MAD-S 1.6 (with VASP's single points, to correct its pressure), 6 runs (95 to 100 atoms): 6,523 to 12,096 s each on 4 vCPUs (AMD EPYC).", "r²SCAN+rVV10 relaxation in VASP, 6 runs (95 to 100 atoms): 328 to 1,063 s each on 16 vCPUs (AMD EPYC, Intel Xeon).", "r²SCAN response to a field in VASP, 4 runs (95 to 100 atoms): 814 to 2,170 s each on 16 vCPUs (AMD EPYC, Intel Xeon).", "r²SCAN+rVV10 force constants in VASP, 4 runs (95 to 100 atoms): 464 to 893 s each on 16 vCPUs (AMD EPYC).", "r²SCAN+rVV10 elastic constants in VASP, 6 runs (95 to 100 atoms): 725 to 1,142 s each on 16 vCPUs (AMD EPYC).", "HSE06 levels in VASP, 4 runs (95 to 100 atoms): 112 to 223 s each on 16 vCPUs (AMD EPYC, Intel Xeon).", "r²SCAN optical spectrum in VASP, 4 runs (95 to 100 atoms): 578 to 879 s each on 16 vCPUs (AMD EPYC, Intel Xeon)."]}